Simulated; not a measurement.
{"formula": "PbAs2O6", "space_group": "P-31m", "property": "point defect", "of": {"defect": "Si on As's site"}, "method": {"name": "r²SCAN supercell at one k-point, searched from several starting structures in PBEsol, corrected for its size, and set against HSE06's band edges", "program": "VASP 6.6.1, with our DFT code for the band edges and the permittivity, and pydefect 0.10.1 for the correction", "known_error": "Twenty-four acceptors' levels were 0.26 eV from measured ones on average, and mostly too deep, and localised holes were up to 0.8 eV too deep; formation energies were 0.5 eV off for Schottky and Frenkel pairs, nearly all in halides, and a like calculation of neutral oxygen vacancies was 0.8 eV off."}, "notes": ["Charges from +1 to −1 were calculated, in a supercell of 72 atoms whose images lie 9.8 Å apart. There, at one mean-value k-point, away from Γ, VASP relaxed nine defect structures with PBEsol, and then, with r²SCAN, the best at each charge that the defect held. A relaxation stops, often at its first step in the second functional, once it is predicted to gain under 4 meV more in the first or 8 meV in the second, and that gain is counted. One that runs out of steps may have up to 50 meV left. The size correction (after Kumagai and Oba) uses a static permittivity of 15 to 26 by axis.", "Only the nearest neighbours are listed, so longer bonds may be left out. In such a compound of Pb, HSE06's gap may be too wide as well as too narrow, and the levels' depths err with it. The edges' error also passes into the formation energies of charged states, and of those with a shallow or localised carrier.", "The remaining notes are on the crystal's structure and ground state.", "The gap in r²SCAN is typically 20 to 30% too narrow, by our tests.", "With spin–orbit coupling a gap in r²SCAN is usually too narrow, so it needn't be nearer the real one than the gap without."], "caution": "Some of these results are doubtful; see the notes after them.", "structure": {"cell": {"a": 4.889, "c": 5.528}, "sites": [["Pb", "1a", 0, 0, 0], ["As", "2d", "1/3", "2/3", 0.5], ["O", "6k", 0.3841, 0, 0.3127]], "relaxed_in": "r²SCAN", "starting_structure": "a calculated one from the Materials Project"}, "values": {"host_band_gap_eV": 3.86, "stable_charges": [0, -1], "further_charges_may_be_stable": true, "transition_levels": [{"charges": "0/-1", "above_valence_band_eV": 0.2, "below_conduction_band_eV": 3.66, "kind": "hole localised at the defect"}], "formation_energy_with_fermi_level_at_valence_band_top_eV": {"+1": 2.44, "0": 2.19, "-1": 2.38}, "formation_energy_with_fermi_level_in_mid_gap_eV": 0.45, "growth_for_these_energies": {"favours_the_defect": "most", "chemical_potentials_from_elements_at_0_K_eV": {"Si": -6.86, "As": -1.93}, "in_equilibrium_with": ["O₂ gas at 1000 K and 1 bar", "solid Pb₃(AsO₄)₂ from the Materials Project", "solid SiO₂ from the Materials Project"]}, "unpaired_electrons": {"0": 1, "-1": 0}, "capture_of_a_carrier": {"charge_before": 0, "captures": "electron", "zero_phonon_line_eV": 3.66, "relaxation_energy_eV": 1.2, "mean_phonon_energy_meV": 72, "huang_rhys_factor": 16.7, "classical_barrier_to_nonradiative_capture_eV": 1.27, "emission_peak_if_radiative_eV": 2.47, "emission_width_at_300_K_eV": 0.74}}, "ground_state": {"method": "r²SCAN", "program": "our DFT code", "energy_above_hull_meV_per_atom": 0, "magnetic_order": "none"}, "notes_on_the_results": {"notes": ["Aligned by the mean electrostatic potential, HSE06's valence-band top lies 0.49 eV below r²SCAN's, and its conduction-band bottom 0.39 eV above r²SCAN's, whose gap is 2.99 eV with the supercell's settings. These values leave out spin–orbit coupling, which narrows the ground state's gap by 0.17 eV. Unless it is said below, a deep level stays put while those edges move, so its depth changes by that edge's shift.", "At the level (0/−1) the hole is localised on a pair of O that were 2.31 Å apart. Its energy is taken from the orbital that it empties, in the distorted cell with that orbital filled, since r²SCAN would spread it out, and moves with the valence-band top from r²SCAN to HSE06. It isn't known whether the defect can turn positive, since no starting structure put a second hole into the first one's distortion.", "At a charge of −1, it has 6 O at 1.79 Å, where As had 6 O at 1.84 Å. At a charge of 0 the defect has the localised hole. It is shared by two O, which close from 2.31 to 2.13 Å and hold 37% of its orbital each.", "At a charge of +1 it or the atoms near it can rearrange, but the best such structure that was found misses being stable by 0.25 eV where it comes nearest: it has 6 O at 1.70 to 2.00 Å, where As had 6 O at 1.84 Å, and one O atom has moved 1.1 Å off its site, and two O have formed a bond of 1.51 Å.", "At a charge of 0 the defect can capture an electron from the conduction-band bottom, which frees 3.66 eV. The atoms then move, by 3.1 amu^½ Å in mass-weighted distance, and give 1.20 eV to phonons, so the emission peaks at 2.47 eV. Of that relaxation, 0.36 eV is the correction for the cell's size, mostly for the ions' polarisation beyond it. The motion and its forces are only those within the cell. By the forces that set off that motion, the phonons' mean energy is 72 meV, and so the Huang–Rhys factor is 17. That makes the band 0.69 eV wide at half its height in the cold, and 0.74 eV at 300 K. The two states' parabolas cross 1.3 eV up, which is the classical barrier to capture without light. Any error in HSE06's gap passes into these energies. Stiff modes rule the phonons' mean energy, so the Huang–Rhys factor is a lower bound. The electron is taken from its band's edge, though by this method it first traps itself in this crystal, by 0.31 eV, which would lower the zero-phonon line by as much. In our tests in GaN, this method's emission peaks were 0.15 to 0.9 eV too low.", "O₂ is taken as no richer than at 1000 K and 1 bar, and all else is at 0 K. With the Fermi level less than 1.48 eV below the conduction-band bottom its energy is below zero, so it would form until it had pushed the Fermi level back."]}, "run_times": {"this_property": ["Our DFT code, r²SCAN single point (9 atoms, 81 k-points): 6 s on 4 vCPUs (Intel Xeon).", "Our DFT code, HSE06 single point with band energies (9 atoms, 4×4×4 k-mesh, bands at 1 k-point): 9 s on 16 vCPUs (Intel Xeon).", "Our DFT code, r²SCAN single point with band energies (9 atoms, 6×6×6 k-mesh, bands at 4 k-points): 6 s on 4 vCPUs (Intel Xeon).", "Our DFT code, r²SCAN DFPT Γ-point phonons, permittivity and Born charges with their ground state (9 atoms, 81 k-points, further k-points of its own for the field's response): 8 s on 16 vCPUs (AMD EPYC).", "pydefect, finite-size charge corrections, 14 runs: 2 to 4 s each on 4 vCPUs (Intel Xeon), summing to 48 s.", "Its runs, timed or not, include those on the perfect crystal, and any on an element, but not those behind its hull of competing phases."]}}